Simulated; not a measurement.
{"formula": "Sc3PtSi3", "space_group": "Pnma", "property": "plasma frequency and Fermi velocity", "method": {"name": "r²SCAN", "program": "The DFT code and BoltzTraP2 26.3.1", "known_error": "In our tests on 28 metals, its plasma frequencies missed the measured ones by 13% in the median and were mostly too high, most of all in the magnets Fe and FeSn, at 1.7 and 2.6 times the measured."}, "notes": ["BoltzTraP2 interpolated the bands from 540 irreducible k-points. The sums over the Fermi surface are at 300 K, without spin–orbit coupling. The plasma frequency is Drude's, unscreened. All electrons are taken to have one mean free path λ, which isn't calculated. Correlations that make electrons heavier are left out."], "caution": "The crystal's structure or ground state is in some doubt; see the notes after the results.", "structure": {"cell": {"a": 11.692, "b": 4.034, "c": 10.21}, "sites": [["Sc", "4c", 0.0213, 0.25, 0.1238], ["Sc", "4c", 0.0992, 0.25, 0.4198], ["Sc", "4c", 0.3009, 0.25, 0.1581], ["Pt", "4c", 0.1787, 0.25, 0.8864], ["Si", "4c", 0.0428, 0.25, 0.6892], ["Si", "4c", 0.3246, 0.25, 0.5162], ["Si", "4c", 0.3441, 0.25, 0.7468]], "relaxed_in": "r²SCAN", "starting_structure": "a calculated one from the Materials Project"}, "values": {"plasma_frequency_eV": 2.06, "rms_fermi_velocity_1e5_m_per_s": 2.25, "resistivity_times_mean_free_path_1e-16_ohm_m2": 27.8, "lowest_plasma_frequency_eV": 1.78, "highest_plasma_frequency_eV": 2.34, "resistivity_times_mean_free_path_along_best_axis_1e-16_ohm_m2": 21.3, "resistivity_times_mean_free_path_along_worst_axis_1e-16_ohm_m2": 38.9}, "ground_state": {"method": "r²SCAN", "program": "dft", "energy_above_hull_meV_per_atom": 0, "magnetic_order": "none"}, "notes_on_the_results": {"notes": ["The plasma frequency is 2.34 eV along a, 2.03 along b and 1.78 along c, with a root mean square of 2.06.", "The resistivity times λ is 21.3 × 10⁻¹⁶ Ω m² along a, 28.3 along b and 38.9 along c, with a harmonic mean of 27.8.", "The remaining notes are on the crystal's structure and ground state.", "Learned potentials relaxed some other structures of this formula and put them higher, and DFT didn't calculate them, so one may still be lower."]}, "run_times": {"this_property": ["r²SCAN single point with band energies, 8 runs (28 atoms, 96 k-points): from 43 s (bands at 40 k-points) to 65 s (bands at 320 k-points) on 16 vCPUs, summing to 6.8 min.", "BoltzTraP2, band interpolation and Boltzmann transport, 4 runs (28 atoms, 12 bands): from 2 s (40 irreducible k-points) to 3 s (540 irreducible k-points) on 4 vCPUs (Intel Xeon), summing to 10 s.", "Together these used 1.8 vCPU-hours."]}}